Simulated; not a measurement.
{"formula": "Sr4SeS3", "space_group": "Pm-3m", "property": "effective masses", "method": {"name": "r²SCAN+rVV10 without spin–orbit coupling or phonons, as the bare bands' conductivity masses, averaged over each edge's carriers at 300 K", "program": "The DFT code and BoltzTraP2 26.3.1", "known_error": "In our tests against HSE06 with spin–orbit coupling, r²SCAN's mean masses were 8% off for the electrons of 12 semiconductors and 13% off for the holes of nine, which were mostly too light."}, "notes": ["The distance to the next band is the least at one k-point, among the states within 0.1 eV of the edge.", "Spin–orbit coupling splits a degenerate valence top, and in our tests on nine cubic crystals made the holes' density-of-states mass 1.8 times lighter.", "The remaining notes are on the crystal's structure and ground state.", "The gap in r²SCAN+rVV10 is typically 20 to 30% too narrow, by our tests."], "caution": "The crystal's structure or ground state is in some doubt; see the notes after the results.", "structure": {"cell": {"a": 6.076}, "sites": [["Sr", "1a", 0, 0, 0], ["Sr", "3c", 0, 0.5, 0.5], ["Se", "1b", 0.5, 0.5, 0.5], ["S", "3d", 0.5, 0, 0]], "relaxed_in": "r²SCAN+rVV10", "starting_structure": "a calculated one from the Alexandria database"}, "values": {"electron_mass_mₑ": 0.42, "electron_density_of_states_mass_mₑ": 1.0, "effective_density_of_conduction_states_at_300_K_per_cm3": 2.5e+19, "conduction_bottom_at": "Γ", "distance_to_the_next_conduction_band_eV": 0.0, "hole_mass_mₑ": 0.88, "hole_density_of_states_mass_mₑ": 1.9, "effective_density_of_valence_states_at_300_K_per_cm3": 6.8e+19, "valence_top_at": "Γ", "distance_to_the_next_valence_band_eV": 0.0}, "ground_state": {"method": "r²SCAN+rVV10", "program": "dft", "energy_above_hull_meV_per_atom": 11, "magnetic_order": "none"}, "notes_on_the_results": {"notes": ["Three bands meet at the conduction bottom, to within 5 meV.", "Three bands meet at the valence top, to within 5 meV.", "The remaining notes are on the crystal's structure and ground state.", "Another structure of this formula, one from the Materials Project in space group C2/m, lies 6 meV per atom below the crystal."]}, "run_times": {"this_property": ["r²SCAN+rVV10 single point with band energies, 3 runs (8 atoms, 54 k-points): from 14 s (bands at 19 k-points) to 28 s (bands at 74 k-points) on 4 vCPUs (Intel Xeon), summing to 63 s.", "r²SCAN+rVV10 single point with band energies, 3 runs (8 atoms, 54 k-points): from 8 s (bands at 95 k-points) to 18 s (bands at 320 k-points) on 16 vCPUs (Intel Xeon), summing to 36 s.", "BoltzTraP2, band interpolation and Boltzmann transport (8 atoms, 9 bands, 217 irreducible k-points): 6 s on 4 vCPUs (AMD EPYC).", "Together these used 14 vCPU-minutes."]}}